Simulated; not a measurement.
{"formula": "CuHg3S4", "space_group": "Pmn2_1", "property": "electric field gradients and quadrupole couplings", "method": {"name": "r²SCAN", "program": "dft", "known_error": "These runs use's own PAW data, which differ from the ground state's."}, "notes": ["The gradients are for atoms at rest. Vzz is the tensor's principal value of largest size. A coupling is the size of eQVzz/h, for the isotope's tabulated quadrupole moment Q (Stone, IAEA, INDC(NDS)-0833, 2021). A site's number counts its element's sites in the structure's order.", "Spin–orbit coupling is left out, which can move the gradients at and beside Hg. In our tests it moved some heavy elements' by next to nothing, and Bi's in Bi₂Se₃ by over half."], "caution": "Some of these results are doubtful; see the notes after them.", "structure": {"cell": {"a": 8.038, "b": 6.989, "c": 6.672}, "sites": [["Cu", "2a", 0, 0.1696, 0], ["Hg", "2a", 0, 0.8399, 0.4967], ["Hg", "4b", 0.2498, 0.6701, 0.9932], ["S", "2a", 0, 0.1718, 0.6605], ["S", "2a", 0, 0.8656, 0.1147], ["S", "4b", 0.2301, 0.3223, 0.1125]], "relaxed_in": "r²SCAN", "starting_structure": "a calculated one from the Alexandria database"}, "values": {"sites": {"Cu": {"Vzz_1e21_V_per_m2": -1.12, "asymmetry": 0.35, "isotope": "63Cu", "quadrupole_coupling_size_MHz": 5.97, "highest_NQR_line_MHz": 3.04}, "Hg1": {"Vzz_1e21_V_per_m2": 4.27, "asymmetry": 0.31, "Vzz_axis": "at 68° to its shortest bond (to S)", "isotope": "201Hg", "quadrupole_coupling_size_MHz": 40.0, "highest_NQR_line_MHz": 20.3}, "Hg2": {"Vzz_1e21_V_per_m2": -3.79, "asymmetry": 0.61, "Vzz_axis": "at 26° to its shortest bond (to S)", "isotope": "201Hg", "quadrupole_coupling_size_MHz": 35.5, "highest_NQR_line_MHz": 18.8}, "S1": {"Vzz_1e21_V_per_m2": -1.75, "asymmetry": 0.45, "isotope": "33S", "quadrupole_coupling_size_MHz": 2.93, "highest_NQR_line_MHz": 1.51}, "S2": {"Vzz_1e21_V_per_m2": -2.09, "asymmetry": 0.49, "isotope": "33S", "quadrupole_coupling_size_MHz": 3.5, "highest_NQR_line_MHz": 1.82}, "S3": {"Vzz_1e21_V_per_m2": -2.29, "asymmetry": 0.05, "isotope": "33S", "quadrupole_coupling_size_MHz": 3.85, "highest_NQR_line_MHz": 1.93}}}, "ground_state": {"method": "r²SCAN", "program": "dft", "energy_above_hull_meV_per_atom": 63, "magnetic_order": "none"}, "notes_on_the_results": {"notes": ["At Cu, S1, S2 and S3, a coarser mesh of k-points may change the gradient by up to a quarter, or by 0.04 × 10²¹ V/m² where it is small.", "We haven't compared a gradient at Hg1 and Hg2 with measurement, so the known error doesn't cover it."]}, "run_times": {"this_property": ["r²SCAN single point with electric field gradients (16 atoms, 504 k-points): 2.5 min on 4 vCPUs (Intel Xeon).", "r²SCAN single point with electric field gradients on a coarser k-mesh as a check (16 atoms, 240 k-points): 2.5 min on 4 vCPUs (Intel Xeon).", "Together these used 20 vCPU-minutes."]}}